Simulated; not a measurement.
{"formula": "As2Te1.111Se1.889", "space_group": "C2/m", "property": "random alloy", "of": {"alloy": "As2(Te1-xSex)3", "x": 0.63}, "method": {"name": "r²SCAN+rVV10 on a special quasirandom cell of 90 atoms, at 0 K and without the entropy of mixing; the gap is HSE06's without spin–orbit coupling, self-consistent on one k-point, plus what a dense mesh adds in the end members, and with degenerate band edges averaged", "program": "The DFT code, and icet 4.0 for the arrangement", "known_error": "In our tests on 27 semiconductors to which it gave under 1 eV, HSE06 missed the measured gap by 0.2 eV on average; in 15 alloys, mostly of tetrahedral semiconductors, its bowing was 0.2 eV off on average."}, "notes": ["A point with no name holds a band edge of an end member, and in the alloy may lie on a valley's slope.", "The gap with spin–orbit coupling is HSE06's, less the 0.03 eV that the coupling takes from the end members' gaps in r²SCAN+rVV10, in proportion.", "The distances are means over each shared site's 3 nearest atoms.", "Te is spread evenly over 3 kinds of site, though real atoms may prefer one.", "The formation energy is relative to grey As, trigonal Te and trigonal Se.", "Coordinates of k are in the reciprocal axes of the conventional cell."], "structure": {"cell": {"a": 14.143, "b": 3.835, "c": 9.74, "beta": 94.01}, "sites": [["As", "4i", 0.1173, 0, 0.4345], ["As", "4i", 0.2948, 0, 0.8607], [{"Te": 0.37, "Se": 0.63}, "4i", 0.1307, 0, 0.9692], [{"Te": 0.37, "Se": 0.63}, "4i", 0.2738, 0, 0.3328], [{"Te": 0.37, "Se": 0.63}, "4i", 0.4649, 0, 0.7096]], "relaxed_in": "r²SCAN+rVV10", "starting_structure": "one between the relaxed As2Te3 and As2Se3, both begun in the structure of As2Te3, which is a measured one from the Crystallography Open Database"}, "values": {"band_gap_eV": 0.92, "band_gap_with_spin_orbit_eV": 0.89, "gap_type": "indirect", "valence_top_at": "near k = (1, 0.19, 0)", "conduction_bottom_at": "zone-boundary point k = (1, 0, −0.5)", "least_direct_gap_eV": 1.02, "gaps_to_the_conduction_edge_at_other_points_eV": {"near k = (0.62, 0, −0.49)": 0.95, "near k = (0.03, 0, 0.31)": 0.97, "near k = (0.26, 0, −0.47)": 0.99, "zone-boundary point k = (1, 0, 0)": 1.13}, "bowing_at_this_x_eV": 0.15, "end_members_gaps_in_this_structure_eV": {"As2Te3": 0.76, "As2Se3": 1.07}, "mixing_energy_meV_per_atom": 7.3, "interaction_parameter_eV_per_shared_site": 0.052, "formation_energy_eV_per_atom": -0.073, "density_g_per_cm3": 5.56, "volume_Å3_per_atom": 26.35, "volume_above_vegards_law_percent": 1.3, "mean_nearest_neighbour_distances_Å": {"As–Te": 2.8, "As–Se": 2.63}}, "ground_state": {"method": "r²SCAN+rVV10", "program": "dft", "energy_above_hull_meV_per_atom": 16}, "notes_on_the_results": {"notes": ["Among measured and predicted phases the hull is of As2Se3 (P2_1/c) and As2Te3 (C2/m), and lies 9 meV per atom below the end members in this structure, from which the mixing energy is taken.", "The structure is the supercell's average, in As2Te3's symmetry, and the atoms lie up to 0.22 Å from its sites. A learned potential took the relaxation's first steps, and DFT finished it."]}, "run_times": {"this_property": ["r²SCAN+rVV10 single point, 3 runs (10 atoms): from 8 s (36 k-points, spin-polarised) to 34 s (40 k-points, spin-polarised) on 4 vCPUs, summing to 59 s.", "r²SCAN+rVV10 relaxation, 2 runs (10 atoms): 13 s (120 k-points, 6 steps) and 37 s (81 k-points, 10 steps) on 16 vCPUs (AMD EPYC).", "r²SCAN+rVV10 relaxation (10 atoms, 40 k-points, 7 steps): 20 s on 4 vCPUs (Intel Xeon Gold 6455B).", "r²SCAN+rVV10 single point with band energies, 4 runs (10 atoms, 96 k-points): from 14 s (bands at 26 k-points) to 33 s (bands at 70 k-points) on 4 vCPUs, summing to 92 s.", "r²SCAN+rVV10+SOC single point with band energies, 2 runs (10 atoms, 48 k-points): 3 s (bands at 14 k-points) and 4 s (with a search for the band edges over many further k-points) on one H100 GPU.", "The learned potential PET-MAD, first guess at the structure, which DFT may not use (10 atoms): 13 s on 4 vCPUs (AMD EPYC).", "r²SCAN+rVV10 single point, 4 runs (10 atoms): from 12 s (72 k-points) to 20 s (40 k-points, spin-polarised) on 4 vCPUs (AMD EPYC), summing to 65 s.", "r²SCAN+rVV10 relaxation, 5 runs: from 9 s (10 atoms, 160 k-points, 2 steps) to 5.3 min (90 atoms, 2×2×2 k-mesh, 9 steps) on 16 vCPUs (AMD EPYC), summing to 6.2 min.", "r²SCAN+rVV10 single point with band energies, 4 runs: from 6 s (10 atoms, 108 k-points, bands at 35 k-points) to 2.5 min (90 atoms, 1 k-point, bands at 11 k-points) on 16 vCPUs, summing to 2.9 min.", "r²SCAN+rVV10 single point with band energies, 2 runs (10 atoms, 9 k-points, bands at 9 k-points): 8 to 9 s each on 4 vCPUs (AMD EPYC).", "The learned potential PET-MAD, relaxations of the shaken end members, with the choice of their supercell (90 atoms): 55 s on 4 vCPUs (AMD EPYC).", "HSE06 single point with band energies, 4 runs (10 atoms, bands at 9 k-points): from 33 s (60 k-points) to 44 s (9 k-points) on 16 vCPUs (AMD EPYC), summing to 2.7 min.", "icet and the learned potential PET-MAD, search for a special quasirandom structure, and its relaxation to start DFT from (90 atoms): 67 s on 4 vCPUs (AMD EPYC).", "r²SCAN+rVV10+SOC single point with band energies, 2 runs (10 atoms, 9 k-points, bands at 9 k-points): 10 s each on 16 vCPUs (AMD EPYC).", "HSE06 single point with unfolded bands (90 atoms, 1 k-point, bands at 8 k-points): 3.5 h on 32 vCPUs (AMD EPYC).", "Together these used 115 vCPU-hours and 7 s of an H100.", "Of these, the runs added for a random alloy's supercell (methods run: r²SCAN+rVV10, a learned potential, HSE06, r²SCAN+rVV10+SOC) used 115 vCPU-hours.", "A calculation may also rest on runs that weren't added for it.", "Its runs, timed or not, include those on its pure end members."]}}